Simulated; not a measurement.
{"formula": "Ca2BiIrO8", "space_group": "Cmmm", "property": "relaxed structure and formation energy", "method": {"name": "r²SCAN", "program": "dft", "known_error": "On oxides and halides in our tests, it missed measured formation enthalpies by 0.07 eV per atom and volumes by 1% on average. Its competing phases and elements may have used any of our builds. Put on one zero, their energies agreed within 0.13 meV per atom in nine of ten, but about one magnetic run in fifty ended in another state."}, "notes": ["A learned potential took the relaxation's first steps, and DFT finished it. No distortion of lower symmetry was looked for, except any that an order of spins or orbitals brings, so the crystal may be unstable against one.", "The values with spin–orbit coupling rest on a further run, with no atom moved. All the others leave it out. In our tests on four compounds of Pb, formation energies lay 0.12 eV per atom below measured enthalpies on average without the coupling, and 0.03 below with it.", "The hull is built from a list of measured and predicted phases of these elements, in the same method. Most of those were relaxed by a learned potential and then loosely by DFT, which in a few left the potential's cell as it was.", "In our tests the cohesive energies of 22 transition metals missed by 0.4 eV per atom on average, and a compound carries its elements' errors in proportion.", "Without spin–orbit coupling, which lowers free atoms of Tl, Pb, Bi and Po, the cohesive energy is too high.", "A label such as O1 counts that element's sites, in the structure's order.", "The formation energy is relative to fcc Ca, rhombohedral Bi, fcc Ir and O₂ molecules.", "Our list of phases has no other structure of this formula, so none was compared."], "caution": "Some of these results are doubtful; see the notes after them.", "values": {"formation_energy_eV_per_atom": -1.588, "energy_above_hull_meV_per_atom": 89, "cohesive_energy_eV_per_atom": 4.61, "band_gap_eV": 0.43, "gap_is_direct": false, "least_direct_gap_eV": 0.71, "density_g_per_cm3": 6.06, "volume_Å3_per_atom": 13.91, "magnetic_order": "none", "formation_energy_with_spin_orbit_eV_per_atom": -1.558, "band_gap_with_spin_orbit_eV": 0.44, "least_direct_gap_with_spin_orbit_eV": 0.66, "dimensions_of_bonding": 3, "is_polar": false, "nearest_neighbours_Å": {"Ir–O": 1.79, "Bi–O": 2.02, "Ca–O": 2.22}, "neighbours": {"Ca": "6 O (2 at 2.22, 2 at 2.34 and 2 at 2.37 Å) [CaO₆ octahedron, angles 84 to 93°]", "Bi": "6 O (2 at 2.02 and 4 at 2.23 Å)", "Ir": "6 O (2 at 1.79 and 4 at 1.94 Å) [IrO₆ octahedron, angles 82 to 98°]", "O1": "1 Bi at 2.02 Å and 2 Ca at 2.22 Å", "O2": "1 Ir at 1.79 Å and 2 Ca at 2.37 Å", "O3": "1 Ir at 1.94 Å, 1 Bi at 2.23 Å and 1 Ca at 2.34 Å"}, "shortest_distances_of_other_pairs_Å": {"Ca–Ca": 3.27, "Bi–Ir": 3.29, "Ca–Ir": 3.87, "Ca–Bi": 3.88}, "lowest_mixture_of_other_formulas": [{"formula": "Ca2Bi2O7", "space_group": "Imma", "share_of_atoms": 0.458, "formation_energy_eV_per_atom": -1.86, "structure_is_by_analogy": true}, {"formula": "Ca2Ir2O7", "space_group": "Fd-3m", "share_of_atoms": 0.458, "formation_energy_eV_per_atom": -1.795, "structure_is_from": "Alexandria"}, {"formula": "O2", "space_group": "C2/m", "share_of_atoms": 0.083, "formation_energy_eV_per_atom": -0.028, "structure_is_from": "the Materials Project"}], "energy_above_that_mixture_meV_per_atom": 89}, "structure": {"cell": {"a": 7.019, "b": 7.233, "c": 6.576}, "sites": [["Ca", "4k", 0, 0, 0.2511], ["Bi", "2b", 0.5, 0, 0], ["Ir", "2c", 0.5, 0, 0.5], ["O", "4g", 0.2117, 0, 0], ["O", "4h", 0.2445, 0, 0.5], ["O", "8n", 0, 0.3232, 0.2778]], "relaxed_in": "r²SCAN", "before_relaxation": {"source": "a calculated one from the Alexandria database", "space_group": "Cmmm", "cell": {"a": 7.105, "b": 7.353, "c": 6.666}, "sites": [["Ca", "4k", 0, 0, 0.2516], ["Bi", "2b", 0.5, 0, 0], ["Ir", "2c", 0.5, 0, 0.5], ["O", "4g", 0.2079, 0, 0], ["O", "4h", 0.2423, 0, 0.5], ["O", "8n", 0, 0.3236, 0.2797]]}}, "notes_on_the_results": {"notes": ["With a gap as narrow as this crystal's, r²SCAN can put the wrong valley lowest, as it does in Ge.", "Through its 6 O, Ca shares edges with 2 Ca, and corners with 4 Bi and 4 Ir. Through its 6 O, Bi shares edges with 2 Ir, and corners with 8 Ca. Through its 6 O, Ir shares edges with 2 Bi, and corners with 8 Ca.", "No moments survive from a start with parallel spins.", "The band gap is indirect, from the zone-boundary point k = (0.5, 0.5, 0) to the zone-boundary point k = (0, 0, 0.5). The least direct gap lies at the zone-boundary point k = (0.5, 0.5, 0). Here k is in the reciprocal axes of the conventional cell.", "Spin–orbit coupling changes the gap by at most a third, and on average narrows the direct gaps by under a third of the least one, so the bands are taken not to be inverted by it.", "In r²SCAN, a gap as narrow as this crystal's is often half the real one, or less."]}, "run_times": {"relaxation_and_ground_state": ["The learned potential PET-MAD, first guess at the structure, which DFT may not use (12 atoms): 12 s on 4 vCPUs (AMD EPYC).", "r²SCAN single point, 4 runs (12 atoms): from 8 s (72 k-points) to 15 s (256 k-points) on 4 vCPUs (AMD EPYC), summing to 51 s.", "r²SCAN relaxation (12 atoms, 96 k-points, 6 steps): 14 s on 4 vCPUs (AMD EPYC).", "r²SCAN single point with band energies (12 atoms, 144 k-points, bands at 140 k-points): 10 s on 16 vCPUs (AMD EPYC).", "r²SCAN single point with band energies, 2 runs (12 atoms, 144 k-points): 11 s (bands at 8 k-points) and 13 s (bands at 24 k-points) on 4 vCPUs (AMD EPYC).", "r²SCAN+SOC single point with band energies, 2 runs (12 atoms, 72 k-points): 9 s (bands at 12 k-points) and 12 s (with a search for the band edges over many further k-points) on 16 vCPUs (AMD EPYC).", "Together these used 15 vCPU-minutes."]}}